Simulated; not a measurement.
{"formula": "Sr2CeThN4", "space_group": "P2/m", "property": "electric field gradients and quadrupole couplings", "method": {"name": "r²SCAN", "program": "dft", "known_error": "In our tests on 74 crystals, 83 quadrupole couplings of various elements lay typically 10% from the measured ones, and within 25% four times in five, though small ones can be far off."}, "notes": ["The gradients are for atoms at rest. Vzz is the tensor's principal value of largest size. A coupling is the size of eQVzz/h, for the isotope's tabulated quadrupole moment Q (Stone, IAEA, INDC(NDS)-0833, 2021). A site's number counts its element's sites in the structure's order.", "Spin–orbit coupling is left out, which can move the gradients at and beside Ce and Th. In our tests it moved some heavy elements' by next to nothing, and Bi's in Bi₂Se₃ by over half.", "We haven't compared a gradient at Th with measurement, so the known error doesn't cover it.", "The remaining notes are on the crystal's structure and ground state.", "The gap in r²SCAN is typically 20 to 30% too narrow, by our tests.", "With spin–orbit coupling a gap in r²SCAN is usually too narrow, so it needn't be nearer the real one than the gap without."], "caution": "Some of these results are doubtful; see the notes after them.", "structure": {"cell": {"a": 6.376, "b": 3.685, "c": 6.4, "beta": 109.38}, "sites": [["Sr", "1a", 0, 0, 0], ["Sr", "1e", 0.5, 0.5, 0], ["Ce", "1f", 0, 0.5, 0.5], ["Th", "1g", 0.5, 0, 0.5], ["N", "2m", 0.233, 0, 0.7082], ["N", "2n", 0.2599, 0.5, 0.2902]], "relaxed_in": "r²SCAN", "starting_structure": "a calculated one from the Alexandria database"}, "values": {"sites": {"Sr1": {"Vzz_1e21_V_per_m2": -5.85, "asymmetry": 0.13, "isotope": "87Sr", "quadrupole_coupling_size_MHz": 43.2, "highest_NQR_line_MHz": 7.18}, "Sr2": {"Vzz_1e21_V_per_m2": -5.09, "asymmetry": 0.12, "isotope": "87Sr", "quadrupole_coupling_size_MHz": 37.5, "highest_NQR_line_MHz": 6.25}, "Ce": {"Vzz_1e21_V_per_m2": 15.5, "asymmetry": 0.06}, "Th": {"Vzz_1e21_V_per_m2": 39.1, "asymmetry": 0.1, "isotope": "229Th", "quadrupole_coupling_size_MHz": 2939, "highest_NQR_line_MHz": 880}, "N1": {"Vzz_1e21_V_per_m2": 1.05, "asymmetry": 0.98, "isotope": "14N", "quadrupole_coupling_size_MHz": 0.518, "highest_NQR_line_MHz": 0.516}, "N2": {"Vzz_1e21_V_per_m2": 1.26, "asymmetry": 0.48, "Vzz_axis": "along c", "isotope": "14N", "quadrupole_coupling_size_MHz": 0.624, "highest_NQR_line_MHz": 0.544}}}, "ground_state": {"method": "r²SCAN", "program": "dft", "energy_above_hull_meV_per_atom": 5, "magnetic_order": "none"}, "notes_on_the_results": {"notes": ["By Löwdin's projections, N1's p orbital along the axis of Vzz holds 1.35 electrons, and the two across it 1.38 each on average; N2's p orbital along the axis of Vzz holds 1.35 electrons, and the two across it 1.39 each on average. These counts move charge from anions to cations, so they compare only between sites with like neighbours, and to about 0.03 electron. In our tests an imbalance of under 0.2 electron followed the gradient poorly.", "Where the asymmetry is near 1, Vzz's sign and axis say little."]}, "run_times": {"this_property": ["r²SCAN single point with electric field gradients (8 atoms, 250 k-points): 60 s on 4 vCPUs (Intel Xeon).", "r²SCAN single point (8 atoms, 250 k-points): 77 s on 4 vCPUs (Intel Xeon).", "Together these used 9.1 vCPU-minutes."]}}